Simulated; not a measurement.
{"formula": "LaAgAuSi2", "space_group": "I-4m2", "property": "electric field gradients and quadrupole couplings", "method": {"name": "r²SCAN", "program": "dft", "known_error": "These runs use's own PAW data, which differ from the ground state's."}, "notes": ["The gradients are for atoms at rest. Vzz is the tensor's principal value of largest size. A coupling is the size of eQVzz/h, for the isotope's tabulated quadrupole moment Q (Stone, IAEA, INDC(NDS)-0833, 2021).", "Spin–orbit coupling is left out, which can move the gradients at and beside Au. In our tests it moved some heavy elements' by next to nothing, and Bi's in Bi₂Se₃ by over half."], "caution": "Some of these results are doubtful; see the notes after them.", "values": {"sites": {"La": {"Vzz_1e21_V_per_m2": 1.84, "asymmetry": 0.0, "isotope": "139La", "quadrupole_coupling_size_MHz": 9.17, "highest_NQR_line_MHz": 1.97}, "Ag": {"Vzz_1e21_V_per_m2": -3.66, "asymmetry": 0.0}, "Au": {"Vzz_1e21_V_per_m2": -11.3, "asymmetry": 0.0, "Vzz_axis": "along c", "isotope": "197Au", "quadrupole_coupling_size_MHz": 149, "highest_NQR_line_MHz": 74.7}, "Si": {"Vzz_1e21_V_per_m2": -1.38, "asymmetry": 0.74}}}, "structure": {"cell": {"a": 4.332, "c": 10.448}, "sites": [["La", "2a", 0, 0, 0], ["Ag", "2c", 0, 0.5, 0.25], ["Au", "2d", 0, 0.5, 0.75], ["Si", "4e", 0, 0, 0.3874]], "relaxed_in": "r²SCAN", "starting_structure": "a calculated one from the Open Quantum Materials Database"}, "ground_state": {"method": "r²SCAN", "program": "dft", "energy_above_hull_meV_per_atom": 0, "magnetic_order": "none"}, "notes_on_the_results": {"notes": ["By Löwdin's projections in the DFT code, Au's d orbitals hold 9.58 electrons, and dxy + dx²−y² − (dxz + dyz)/2 − dz² is +0.04, with z along the axis of Vzz. These counts move charge from anions to cations, so they compare only between sites with like neighbours, and to about 0.03 electron. A positive imbalance makes Vzz more positive, but uneven p orbitals, which aren't counted, often outweigh it.", "The gradient at Au is less sure than the known error says. Those of linear gold(I) were 11 to 38% too small, and those of square-planar gold(III) up to 1.9 mm/s off, most of all where the measured one is near zero.", "At La, Ag and Si, a coarser mesh of k-points may change the gradient by up to a quarter, or by 0.04 × 10²¹ V/m² where it is small."]}, "run_times": {"this_property": ["r²SCAN single point with electric field gradients (5 atoms, 4,000 k-points): 81 s on 4 vCPUs (Intel Xeon).", "r²SCAN single point with electric field gradients on a coarser k-mesh as a check (5 atoms, 1,944 k-points): 27 s on 4 vCPUs (Intel Xeon).", "r²SCAN single point (5 atoms, 864 k-points): 17 s on 4 vCPUs (AMD EPYC).", "Together these used 8.3 vCPU-minutes."]}}